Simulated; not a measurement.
{"formula": "La2CuAl7", "space_group": "P-4m2", "property": "Bader charges", "method": {"name": "r²SCAN, with Bader's analysis of the density", "program": "our DFT code", "known_error": "In our tests on over 100 crystals, our DFT code's and VASP's mean charges of an element differed by 0.01 e in the median, and by about 0.3 e at most, in perchlorates, where our DFT code's match a calculation with all the electrons."}, "notes": ["Sites are numbered by element in the order of the structure's list, and are given only where an element's atoms differ by 0.05 e or more.", "A Bader charge is not an oxidation state: in a salt it's usually smaller, and in an alloy it also counts how the atoms share the space.", "Our own script averages the atoms' charges, and gives any maximum of the density on a bond between two like atoms of a non-metal or metalloid to those atoms.", "Electrons between the atoms, as in an electride, count as an atom's unless the density has a maximum there."], "values": {"mean_charges_e": {"La": 1.35, "Cu": -1.11, "Al": -0.23}, "charges_of_unlike_sites_e": {"Al1": -0.01, "Al2": -0.11, "Al3": -0.1, "Al4": -0.85, "Al5": 0.17}, "mean_basin_volumes_Å3": {"La": 23.5, "Cu": 21.1, "Al": 19.6}}, "structure": {"cell": {"a": 4.329, "c": 10.945}, "sites": [["La", "2g", 0, 0.5, 0.2465], ["Cu", "1a", 0, 0, 0], ["Al", "1b", 0.5, 0.5, 0], ["Al", "1c", 0.5, 0.5, 0.5], ["Al", "1d", 0, 0, 0.5], ["Al", "2g", 0, 0.5, 0.6404], ["Al", "2g", 0, 0.5, 0.8747]], "relaxed_in": "r²SCAN", "starting_structure": "a calculated one from the Alexandria database"}, "ground_state": {"method": "r²SCAN", "program": "our DFT code", "energy_above_hull_meV_per_atom": 41, "magnetic_order": "none"}, "notes_on_the_results": {"notes": ["The remaining notes are on the crystal's structure and ground state.", "The crystal lies 41 meV per atom above another structure of this formula, one from the Materials Project in space group P4mm."]}, "run_times": {"this_property": ["Our DFT code, r²SCAN single point with Bader charges (10 atoms, 432 k-points): 42 s on 4 vCPUs (Intel Xeon)."]}}